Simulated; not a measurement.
{"material": "amorphous SiO₂/largely crystalline HfO₂ with an oxide layer of 50% Sc and 50% Te", "family": "dipole layers between amorphous silica and largely crystalline hafnia", "design": {"dopant": "Sc", "codopant": "Te", "share": 50}, "added_cations_1e14_per_cm2": {"Sc": 3.63, "Te": 3.63}, "method": "Learned potentials made this structure. NEP89 quenched the two films, and PET-MAD relaxed them, and then, with every mass set to 25 u, melted the middle of the stack at 5000 K, held it at 3200 K for 4.5 ps, cooled it to 1400 K in 9 ps and then to 100 K, and relaxed it. r²SCAN at 500 eV (PAW, Γ point, dipole correction) then relaxed it for up to 12 steps, towards 0.12 eV/Å. Atoms tagged 0 stayed where the potentials put them, and those tagged 2 moved as one body. The undoped stacks' and crystalline oxides' values were calculated beforehand in the DFT code, with the same PAW files. A threshold shift is the vacuum step of a blank, which is the same stack with a layer of HfO₂, less this stack's.", "check_against_measurements": "This method missed its check: for six elements, differences between mean shifts were 0.32 V off, where 0.25 was allowed and predicting no change gives 0.44. That supports a large change's direction, and not its size. The other quantities are unchecked. Measured with Sc alone, in other stacks: −0.05 V for a whole film of its oxide, with fixed charge taken out (Adachi et al., ECS Transactions 11(4), 157, 2007). No measured shift was compared for Te.", "limits": "There is no silicon channel, gate metal or fixed charge, and the layer was put at the interface by hand. The potentials have no explicit long-range electrostatics. PET-MAD's energies favour large dipoles more than r²SCAN's do, so it probably exaggerates differences between layers. The slab's free faces can set its gap. The melt's height is fixed by an assumed volume for each oxide, which the added thickness mostly repeats.", "note": "This is one small glass. Its step scatters from glass to glass by 0.6 to 1.2 V, depending on the layer, so only the mean of many is a prediction. A state's shares are as the DFT code divides it among the atoms, and another division would give other shares.", "zero_of_the_shifts": "The blank only adds HfO₂ to HfO₂, which should shift nothing, yet its vacuum step lies 0.26 ± 0.05 V from that of the stack with no layer, for an unknown cause. So the zero of these shifts is unsure by about that much, and those from the blank were mostly more negative than the measured ones.", "threshold_shift_of_all_cells_V": {"mean": -0.511, "standard_error": 0.065, "cells": 126, "mean_from_the_stack_with_no_layer": -0.248}, "r2SCAN": {"vacuum_step_hafnia_less_silica_eV": -1.724, "slab_gap_eV": 3.66, "highest_filled_state_shares": {"O": 0.82, "Si": 0.01, "Hf": 0.01, "Te": 0.13, "Sc": 0.04}, "lowest_empty_state_shares": {"O": 0.39, "Si": 0.0, "Hf": 0.61, "Te": 0.0, "Sc": 0.0}, "threshold_shift_V": -0.131, "largest_force_left_eV_per_angstrom": 0.09, "dopants": {"Sc": {"effective_coordination_number": 4.62, "oxygen_bond_angstrom": 2.052, "share_of_its_oxygens_on_Si": 0.25, "share_of_its_oxygens_on_Hf": 0.65}, "Te": {"effective_coordination_number": 3.43, "oxygen_bond_angstrom": 1.943, "share_of_its_oxygens_on_Si": 0.36, "share_of_its_oxygens_on_Hf": 0.5}}, "Si_O_Si_bridges": 42, "oxygens_on_one_Si": 12, "O_O_bonds": 0}, "structure_from_the_learned_potentials": {"cell_angstrom": [10.5, 10.5, 29.0], "elements": "O O O O O O O O O O Si O O Si O Si O Si Si Si O O Si O Si Si O O O O O O O O O Si Si Si Si O O O O Si Si Si Si O O O O O O Si O Si Si Si O Si Si O O O Si O O O O O O O Hf O O Hf O O O Hf Hf O Hf O Hf Hf Hf Hf O Hf O O Hf O O O Hf Hf Hf O O O O O O O O O O O O Hf Hf O Hf Hf O O O Hf O O Hf O O O O O Hf O O O O O O Hf O O Hf O O O O Hf O Te O O O O Sc Sc O O Te Te O O Sc O Sc Te O O O O", "tags": "0000001010011001100101110011100000010111111100110101001010111010101111111112112222111122112121221122222111122212112212111111212121221221221122221111111111111111111111", "positions_angstrom": [[5.554, 1.892, 6.032], [6.562, 4.452, 5.524], [10.26, 9.547, 7.47], [0.335, 1.472, 8.588], [4.855, 10.169, 7.397], [3.696, 0.195, 5.056], [9.843, 2.905, 10.735], [0.95, 10.071, 5.143], [9.774, 9.482, 12.507], [6.982, 8.707, 7.498], [5.445, 3.518, 6.326], [4.186, 9.174, 16.197], [6.122, 1.942, 13.274], [2.313, 3.588, 5.96], [0.058, 5.784, 7.735], [3.358, 7.238, 9.286], [5.423, 4.155, 15.118], [0.138, 5.9, 6.121], [1.889, 1.726, 8.192], [3.351, 8.972, 12.004], [4.656, 7.613, 8.302], [1.723, 7.606, 8.953], [5.042, 8.69, 14.826], [8.025, 3.517, 9.043], [2.177, 0.62, 5.516], [10.296, 10.442, 8.798], [7.369, 2.04, 11.024], [3.559, 1.441, 18.03], [2.348, 2.295, 12.005], [8.821, 9.131, 5.439], [3.919, 3.954, 5.868], [5.776, 3.847, 7.916], [0.394, 7.495, 5.771], [2.238, 0.575, 7.124], [6.264, 9.827, 5.256], [7.146, 8.582, 10.988], [7.304, 8.705, 5.884], [6.18, 2.701, 11.885], [1.248, 5.994, 8.887], [0.711, 8.482, 16.357], [0.519, 9.756, 10.057], [6.468, 5.543, 9.971], [3.643, 0.009, 11.478], [3.957, 3.504, 15.25], [7.601, 5.665, 5.966], [6.919, 4.729, 8.72], [3.431, 1.559, 11.013], [8.82, 0.703, 9.331], [7.612, 5.646, 7.589], [3.664, 7.876, 10.771], [9.173, 5.46, 5.52], [2.096, 10.42, 14.593], [2.057, 3.175, 7.508], [10.387, 9.056, 5.927], [2.836, 1.601, 9.498], [5.102, 0.3, 5.912], [7.171, 5.563, 11.45], [5.566, 8.991, 8.262], [2.903, 5.64, 9.008], [1.71, 3.266, 13.162], [8.542, 2.229, 9.936], [7.103, 7.134, 5.429], [7.136, 9.558, 12.233], [1.957, 2.213, 5.094], [10.17, 4.426, 11.214], [1.336, 4.87, 5.61], [6.078, 9.109, 9.822], [8.788, 5.257, 11.495], [4.107, 1.832, 15.41], [0.517, 5.32, 10.15], [4.783, 2.439, 11.076], [8.642, 8.366, 10.306], [3.042, 0.552, 19.76], [2.694, 9.459, 18.383], [8.175, 1.737, 20.317], [1.199, 7.24, 22.412], [9.067, 1.086, 17.917], [6.38, 7.001, 18.101], [8.198, 5.875, 23.887], [9.949, 4.575, 23.516], [4.701, 1.991, 22.415], [4.701, 5.872, 23.884], [9.693, 5.62, 19.811], [3.428, 4.004, 16.705], [10.1, 10.185, 16.655], [8.083, 8.352, 18.574], [6.447, 9.824, 23.514], [6.452, 4.579, 23.514], [1.138, 0.862, 16.964], [6.442, 0.447, 19.818], [6.447, 8.352, 22.122], [1.174, 1.336, 20.204], [1.198, 1.99, 22.416], [8.15, 9.743, 20.043], [1.198, 8.68, 23.937], [8.197, 0.622, 23.891], [2.92, 0.325, 16.411], [9.779, 0.556, 19.836], [9.947, 9.826, 23.515], [2.95, 3.101, 22.13], [9.949, 3.102, 22.128], [8.196, 8.681, 23.934], [4.702, 3.432, 23.941], [10.36, 9.404, 18.721], [6.38, 9.548, 18.265], [4.65, 9.77, 20.026], [4.748, 4.541, 20.046], [4.695, 0.622, 23.886], [9.949, 8.351, 22.124], [2.949, 8.353, 22.124], [5.599, 7.225, 15.197], [8.198, 7.24, 22.409], [3.14, 5.783, 19.869], [9.702, 6.941, 18.265], [4.698, 7.24, 22.41], [2.95, 4.575, 23.517], [1.217, 6.746, 20.12], [1.2, 5.871, 23.885], [2.517, 4.094, 18.944], [6.441, 5.609, 19.712], [8.077, 7.038, 20.256], [6.268, 9.795, 14.791], [1.232, 7.774, 18.125], [4.757, 7.117, 20.225], [8.2, 3.432, 23.941], [8.063, 4.518, 19.828], [9.946, 5.823, 21.929], [1.758, 8.855, 12.291], [8.199, 1.989, 22.416], [4.663, 1.801, 20.29], [1.198, 3.429, 23.944], [2.941, 0.574, 21.93], [2.919, 3.905, 14.051], [2.949, 5.824, 21.93], [9.944, 0.573, 21.931], [4.656, 8.44, 18.5], [4.698, 8.68, 23.938], [6.446, 0.574, 21.93], [6.302, 5.641, 16.21], [9.005, 7.484, 14.179], [1.196, 0.621, 23.889], [6.45, 5.824, 21.927], [6.452, 3.102, 22.127], [2.947, 9.827, 23.515], [0.83, 2.32, 14.149], [7.959, 2.741, 17.685], [4.212, 8.701, 13.386], [8.188, 5.525, 16.112], [6.848, 7.107, 11.78], [7.609, 2.191, 15.94], [4.572, 3.169, 18.538], [8.181, 9.184, 13.866], [1.114, 5.883, 16.921], [3.175, 6.947, 18.216], [0.72, 0.434, 13.432], [1.352, 4.057, 17.386], [6.36, 1.862, 18.298], [8.565, 8.744, 16.629], [6.099, 1.314, 15.007], [10.461, 4.124, 18.758], [9.563, 6.981, 15.906], [10.439, 8.322, 11.216], [9.738, 0.116, 14.691], [6.437, 4.31, 12.176], [6.116, 4.428, 17.884], [0.693, 4.35, 12.496]]}, "structure_after_r2SCAN": {"cell_angstrom": [10.5, 10.5, 29.0], "elements": "O O O O O O O O O O Si O O Si O Si O Si Si Si O O Si O Si Si O O O O O O O O O Si Si Si Si O O O O Si Si Si Si O O O O O O Si O Si Si Si O Si Si O O O Si O O O O O O O Hf O O Hf O O O Hf Hf O Hf O Hf Hf Hf Hf O Hf O O Hf O O O Hf Hf Hf O O O O O O O O O O O O Hf Hf O Hf Hf O O O Hf O O Hf O O O O O Hf O O O O O O Hf O O Hf O O O O Hf O Te O O O O Sc Sc O O Te Te O O Sc O Sc Te O O O O", "tags": "0000001010011001100101110011100000010111111100110101001010111010101111111112112222111122112121221122222111122212112212111111212121221221221122221111111111111111111111", "positions_angstrom": [[5.554, 1.892, 6.032], [6.562, 4.452, 5.524], [10.26, 9.547, 7.47], [0.335, 1.472, 8.588], [4.855, 10.169, 7.397], [3.696, 0.195, 5.056], [9.723, 2.899, 10.754], [0.95, 10.071, 5.143], [9.652, 9.139, 12.726], [6.982, 8.707, 7.498], [5.445, 3.518, 6.326], [3.628, 9.177, 16.165], [6.066, 1.95, 13.276], [2.313, 3.588, 5.96], [0.058, 5.784, 7.735], [3.336, 7.244, 9.263], [4.962, 4.042, 15.175], [0.138, 5.9, 6.121], [1.889, 1.726, 8.192], [3.165, 8.973, 11.94], [4.656, 7.613, 8.302], [1.699, 7.613, 8.925], [4.593, 8.721, 14.859], [8.022, 3.53, 9.02], [2.177, 0.62, 5.516], [10.296, 10.442, 8.798], [7.217, 2.064, 10.95], [2.87, 1.456, 17.966], [2.11, 2.245, 11.968], [8.821, 9.131, 5.439], [3.919, 3.954, 5.868], [5.776, 3.847, 7.916], [0.394, 7.495, 5.771], [2.238, 0.575, 7.124], [6.264, 9.827, 5.256], [7.046, 8.614, 10.988], [7.304, 8.705, 5.884], [6.074, 2.718, 11.886], [1.231, 5.996, 8.89], [0.051, 8.531, 16.338], [0.392, 9.747, 10.109], [6.395, 5.539, 9.946], [3.501, 0.019, 11.495], [3.465, 3.46, 15.258], [7.601, 5.665, 5.966], [6.919, 4.729, 8.72], [3.292, 1.568, 11.046], [8.79, 0.721, 9.302], [7.612, 5.646, 7.589], [3.609, 7.899, 10.742], [9.173, 5.46, 5.52], [1.534, 10.331, 14.49], [2.057, 3.175, 7.508], [10.387, 9.056, 5.927], [2.822, 1.599, 9.495], [5.102, 0.3, 5.912], [7.062, 5.595, 11.434], [5.566, 8.991, 8.262], [2.88, 5.641, 9.027], [1.423, 3.214, 13.089], [8.455, 2.219, 9.916], [7.103, 7.134, 5.429], [6.959, 9.624, 12.208], [1.957, 2.213, 5.094], [10.037, 4.445, 11.151], [1.336, 4.87, 5.61], [6.019, 9.159, 9.814], [8.683, 5.317, 11.418], [3.599, 1.785, 15.342], [0.465, 5.289, 10.116], [4.618, 2.478, 11.185], [8.54, 8.415, 10.343], [2.314, 0.591, 19.684], [2.019, 9.493, 18.299], [7.426, 1.756, 20.257], [0.44, 7.267, 22.359], [8.48, 1.167, 17.912], [5.673, 7.02, 18.062], [7.44, 5.901, 23.835], [9.19, 4.602, 23.464], [3.943, 2.018, 22.362], [3.943, 5.898, 23.831], [8.971, 5.684, 19.757], [2.821, 3.961, 16.654], [9.464, 10.26, 16.622], [7.316, 8.365, 18.478], [5.688, 9.851, 23.461], [5.693, 4.605, 23.462], [0.542, 0.899, 16.791], [5.705, 0.468, 19.755], [5.689, 8.378, 22.069], [0.45, 1.388, 20.163], [0.439, 2.016, 22.363], [7.435, 9.768, 19.93], [0.439, 8.707, 23.884], [7.438, 0.649, 23.838], [2.333, 0.335, 16.304], [9.074, 0.566, 19.805], [9.188, 9.852, 23.462], [2.191, 3.128, 22.078], [9.19, 3.128, 22.076], [7.437, 8.708, 23.881], [3.944, 3.458, 23.888], [9.798, 9.507, 18.705], [5.641, 9.578, 18.208], [3.915, 9.8, 19.972], [3.999, 4.564, 20.011], [3.937, 0.649, 23.834], [9.19, 8.378, 22.072], [2.19, 8.379, 22.072], [5.115, 7.244, 15.235], [7.44, 7.266, 22.357], [2.409, 5.807, 19.818], [9.014, 7.036, 18.247], [3.939, 7.266, 22.357], [2.191, 4.602, 23.464], [0.485, 6.77, 20.081], [0.441, 5.897, 23.832], [1.783, 4.134, 18.857], [5.709, 5.628, 19.692], [7.338, 7.079, 20.201], [5.805, 9.83, 14.818], [0.546, 7.86, 18.109], [4.02, 7.14, 20.18], [7.441, 3.459, 23.888], [7.354, 4.568, 19.839], [9.188, 5.849, 21.876], [1.58, 8.806, 12.159], [7.44, 2.015, 22.364], [3.919, 1.831, 20.234], [0.44, 3.456, 23.891], [2.183, 0.6, 21.877], [2.574, 3.907, 13.988], [2.19, 5.851, 21.878], [9.186, 0.6, 21.878], [3.931, 8.469, 18.444], [3.94, 8.706, 23.885], [5.687, 0.6, 21.878], [5.721, 5.628, 16.228], [8.352, 7.38, 14.263], [0.437, 0.648, 23.836], [5.692, 5.85, 21.874], [5.693, 3.129, 22.074], [2.189, 9.854, 23.462], [0.501, 2.296, 14.067], [7.305, 2.779, 17.732], [3.888, 8.689, 13.38], [7.595, 5.494, 16.274], [6.716, 7.138, 11.756], [7.126, 2.234, 15.972], [3.863, 3.191, 18.487], [7.743, 9.151, 13.911], [0.402, 5.91, 16.839], [2.453, 6.972, 18.176], [0.186, 0.442, 13.368], [0.629, 4.098, 17.312], [5.672, 1.864, 18.216], [7.929, 8.829, 16.603], [5.648, 1.378, 14.978], [9.745, 4.207, 18.662], [8.98, 6.934, 15.954], [10.346, 8.259, 11.22], [9.197, 0.185, 14.627], [6.362, 4.326, 12.173], [5.426, 4.454, 17.905], [0.487, 4.376, 12.469]]}, "run_times": ["melt and quench of 2 cells with the learned potential PET-MAD, 64 runs (166 atoms): 2,055 to 4,814 s each on 4 vCPUs (AMD EPYC, Intel Xeon).", "r²SCAN relaxation, 128 runs (166 atoms): 116 to 928 s each on 16 vCPUs (AMD EPYC, Intel Xeon).", "HSE06 single point, 4 runs (166 atoms): 445 to 542 s each on 16 vCPUs (AMD EPYC)."]}